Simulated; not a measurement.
{"formula": "MgHg2Te3", "space_group": "Cmc2_1", "property": "orbital make-up of the electronic states", "method": {"name": "r²SCAN+rVV10, with Löwdin's projections of the states", "program": "our DFT code", "known_error": "In our tests on 61 crystals, our DFT code and VASP agreed within 0.05 eV on a centre and 1 point on a share nine times in ten, but another choice of orbitals often changes a share by 10 to 60% of itself, and typically moves a centre by 0.1 eV, or by 0.3 for an early metal's d and 0.7 for a metal's p."}, "notes": ["Our DFT code projects the states on free atoms' orbitals, made orthogonal by Löwdin's method, and our own script averages over energy, so counts and shares are approximate.", "A shell's centre is the mean energy of the middle 80% of its filled states, over all its element's atoms, and its marks are the means around their 10% and 90% points. Its count includes its share of the bonds, so a formally empty shell has one too.", "Energies are from the valence-band top, and states are counted down to −17 eV. A shell may have gaps between its marks, so its centre is a mean and needn't be a level. Weight in a distant band can pull a mark far out, and the centre too.", "The shares of the highest filled and the lowest empty state are means over any states that are degenerate with them. Those within 0.3 eV can differ, since a flatter band nearby can outweigh that state.", "These states are calculated without spin–orbit coupling, which would split Hg 5d and Te 5p.", "The remaining notes are on the crystal's structure and ground state.", "Without spin–orbit coupling, a narrow gap in r²SCAN+rVV10 of a compound of Sb, Te, Hg or Tl can be too wide as well as too narrow.", "With spin–orbit coupling a gap in r²SCAN+rVV10 is usually too narrow, so it needn't be nearer the real one than the gap without."], "caution": "Some of these results are doubtful; see the notes after them.", "values": {"filled_shells": {"Hg 5d": {"electrons_per_atom": 10.0, "centre_eV": -6.73, "lower_mark_eV": -7.0, "upper_mark_eV": -6.0}, "Te 5s": {"electrons_per_atom": 1.9, "centre_eV": -10.97, "lower_mark_eV": -11.3, "upper_mark_eV": -7.8}, "Te 5p": {"electrons_per_atom": 5.0, "centre_eV": -2.08, "lower_mark_eV": -5.2, "upper_mark_eV": -0.7}}, "shares_within_0.3_eV_of_the_valence_band_top_percent": {"Te 5p": 90, "Hg 5d": 7, "the rest": 3}, "shares_within_0.3_eV_of_the_conduction_band_bottom_percent": {"Te 5s": 22, "Te 5p": 21, "the rest": 57}, "shares_of_the_highest_filled_state_percent": {"Te 5p": 91, "Hg 5d": 7, "the rest": 2}, "shares_of_the_lowest_empty_state_percent": {"Te 5s": 26, "Te 5p": 10, "the rest": 64}}, "structure": {"cell": {"a": 13.738, "b": 7.936, "c": 7.547}, "sites": [["Mg", "4a", 0, 0.1654, 0], ["Hg", "8b", 0.167, 0.3314, 0.4991], ["Te", "4a", 0, 0.1616, 0.3684], ["Te", "8b", 0.1642, 0.3326, 0.8743]], "relaxed_in": "r²SCAN+rVV10", "starting_structure": "a calculated one from the Open Quantum Materials Database"}, "ground_state": {"method": "r²SCAN+rVV10", "program": "our DFT code", "energy_above_hull_meV_per_atom": 18, "magnetic_order": "none"}, "notes_on_the_results": {"notes": ["At the conduction-band bottom the band is so light that few k-points lie near it, so the shares within 0.3 eV of it may be off by 10 points.", "The rest of the states lies in shells that aren't named, such as most elements' outer s, or in no orbital, as between the atoms. At the conduction-band bottom it is so large that the named shells are a poor description. Most metals' empty p shells aren't projected on, so their neighbours' counts and shares take in part of that weight."]}, "run_times": {"this_property": ["Our DFT code, r²SCAN+rVV10 single point with density of states (12 atoms, 100 k-points, 8×8×8 k-mesh for the density of states): 63 s on 16 vCPUs (AMD EPYC)."]}}